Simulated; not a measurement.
{"formula": "Y", "space_group": "P6_3/mmc", "property": "the elastic constants, and the bulk, shear and Young's moduli", "method": {"name": "small strains, starting from the crystal as relaxed in revPBE", "program": "our DFT code", "run_in": "revPBE", "as_run": ["Our DFT code strained the relaxed crystal, in revPBE."], "in_general": "The cell is strained slightly along each independent direction, its atoms are relaxed, and the elastic constants are read from the stresses, in the ground state's own method and magnetic order. The moduli are Hill's means for a dense polycrystal at 0 K. They say how a perfect crystal gives at first, and nothing of when it yields or breaks. Our DFT code, VASP or ABINIT gives the forces and stresses, and our own scripts fit the constants to them. Outside our DFT code they also relax the atoms, and they correct VASP's stress for its cutoff."}, "notes": ["Our DFT code strained the relaxed crystal, in revPBE."], "values": {"bulk_modulus_in_GPa": 39, "shear_modulus_in_GPa": 26, "Young's_modulus_in_GPa": 63}, "structure": {"cell": {"a": 3.689, "c": 5.73}, "sites": [["Y", "2c", "1/3", "2/3", 0.25]], "relaxed_in": "revPBE", "starting_structure": "a measured one from the Crystallography Open Database"}, "notes_on_the_results": {"notes": ["Elastic constants in GPa (atoms relaxed under strains of about 2%, x along a and y in the plane of a and b): C₁₁ = 74.7, C₁₂ = 24.3, C₁₃ = 19.6, C₃₃ = 77.7, C₄₄ = 24.5.", "A polycrystal, by Hill's mean: bulk modulus 39.3 GPa, shear modulus 25.7 GPa, Young's modulus 63.3 GPa, Poisson's ratio 0.23."]}, "run_times": {"this_calculation": ["Our DFT code, revPBE relaxation in a fixed cell for the elastic constants, 2 runs (2 atoms, 6,776 k-points, 1 step): 3 s each on 4 vCPUs (AMD EPYC).", "Our DFT code, revPBE relaxation in a fixed cell for the elastic constants, 2 runs (2 atoms, 6,776 k-points, 3 steps): 12 to 18 s each on 16 vCPUs (AMD EPYC).", "Together these used 8.4 vCPU-minutes."]}}